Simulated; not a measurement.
{"formula": "Rb2Cd(SeO3)2", "space_group": "R-3m", "property": "point defect", "of": {"defect": "interstitial Rb"}, "method": {"name": "r²SCAN supercell at one k-point, searched from several starting structures in PBEsol, relaxed in VASP, given its energies by single points in our DFT code, corrected for its size, and set against HSE06's band edges", "program": "VASP 6.6.1 for the supercells' structures, with our DFT code for their energies, our DFT code for the band edges and the permittivity, and pydefect 0.10.1 for the correction", "known_error": "This sort of defect wasn't checked systematically, but donors' levels deeper than 0.1 eV were 0.4 eV from measured ones on average, and anion vacancies' 0.6 eV; formation energies were 0.5 eV off for Schottky and Frenkel pairs, nearly all in halides, and a like calculation of neutral oxygen vacancies was 0.8 eV off. All those tests but the oxygen vacancies' had VASP's energies for the supercells, and not our DFT code's. The cells weren't relaxed again in our DFT code, which would usually change the energies only slightly."}, "notes": ["Charges from +1 to −1 were calculated, in a supercell of 66 atoms whose images lie 11.0 Å apart. There, at one mean-value k-point, away from Γ, VASP relaxed seven defect structures with PBEsol, and then, with r²SCAN, the best at each charge that the defect held. A relaxation stops, often at its first step in the second functional, once it is predicted to gain under 4 meV more in the first or 8 meV in the second, and that gain is counted. One that runs out of steps may have up to 50 meV left. The size correction (after Kumagai and Oba) uses a static permittivity of 5.0 to 9.0 by axis.", "Only its likeliest places were calculated, so a lower one may have been missed. Only the nearest neighbours are listed, so longer bonds may be left out. HSE06 often makes so wide a gap too narrow, by a few tenths of an eV or, in the widest, by over 2 eV, so levels may lie further from one edge or both than is given, and one just inside the true gap may be missed. The edges' error also passes into the formation energies of charged states, and of those with a shallow or localised carrier.", "The remaining notes are on the crystal's structure and ground state.", "The gap in r²SCAN is typically 20 to 30% too narrow, by our tests."], "caution": "Some of these results are doubtful; see the notes after them.", "values": {"host_band_gap_eV": 5.45, "stable_charges": [1], "further_charges_may_be_stable": true, "transition_levels": [], "formation_energy_with_fermi_level_at_valence_band_top_eV": {"+1": -0.02}, "formation_energy_with_fermi_level_in_mid_gap_eV": 2.7, "growth_for_these_energies": {"favours_the_defect": "most", "chemical_potentials_from_elements_at_0_K_eV": {"Rb": -2.22}, "in_equilibrium_with": ["solid Rb₂SeO₃ (structure by analogy)", "solid CdO from the Materials Project", "solid CdSe from the Materials Project"]}, "opposite_growth": {"chemical_potentials_from_elements_at_0_K_eV": {"Rb": -3.31}, "in_equilibrium_with": ["O₂ gas at 1000 K and 1 bar", "elemental Se", "solid CdSeO₃ from the Materials Project"], "adds_to_formation_energy_eV": 1.09}}, "structure": {"cell": {"a": 5.756, "c": 19.718}, "sites": [["Rb", "6c", 0, 0, 0.1968], ["Cd", "3a", 0, 0, 0], ["Se", "6c", 0, 0, 0.3732], ["O", "18h", 0.1546, 0.8454, 0.5903]], "relaxed_in": "r²SCAN", "starting_structure": "a measured one from the Crystallography Open Database"}, "ground_state": {"method": "r²SCAN", "program": "our DFT code", "energy_above_hull_meV_per_atom": 0, "magnetic_order": "none"}, "notes_on_the_results": {"notes": ["Aligned by the mean electrostatic potential, HSE06's valence-band top lies 0.63 eV below r²SCAN's, and its conduction-band bottom 0.37 eV above r²SCAN's, whose gap is 4.44 eV with the supercell's settings. Unless it is said below, a deep level stays put while those edges move, so its depth changes by that edge's shift.", "The formation energies and levels are from single points in our DFT code with r²SCAN, at the same k-point, on the structures that VASP relaxed: the perfect cell's and the defect's at charges of +1, 0 and −1. The elements' energies are our DFT code's too, as the chemical potentials are. The structures, the spins, the orbitals that decide which states count and the relaxation that follows a capture are VASP's. So are r²SCAN's own gap and band edges above.", "At a charge of +1, it has 6 O at 2.63 to 3.04 Å, 2 Se at 3.03 to 3.08 Å and 1 Rb at 3.14 Å, and one O atom has moved 0.9 Å away from it. At a charge of −1, it has 6 O at 2.49 to 2.78 Å and 1 Se at 3.03 Å, and one Se atom has moved 0.8 Å away from it.", "From its element at 0 K, whatever else that would form, it costs 2.22 eV less.", "The following capture's numbers are only for information, and aren't settled, since the energy of one of its two charges isn't. At a charge of −1 the defect can capture a hole from the valence-band top, which frees 4.13 eV. The atoms then move, by 10.1 amu^½ Å in mass-weighted distance, and give 1.38 eV to phonons, so the emission peaks at 2.76 eV. Of that relaxation, 0.31 eV is the correction for the cell's size, mostly for the ions' polarisation beyond it. The motion and its forces are only those within the cell. By the forces that set off that motion, the phonons' mean energy is 32 meV, and so the Huang–Rhys factor is 43. That makes the band 0.50 eV wide at half its height in the cold, and 0.67 eV at 300 K. The two states' parabolas cross 1.4 eV up, which is the classical barrier to capture without light. Any error in HSE06's gap passes into these energies. This capture is at the level (0/−1), 4.13 eV above the valence-band top and 1.31 eV below the conduction-band bottom. That isn't among the levels above, since the state at a charge of 0 misses being stable by 0.26 eV where it comes nearest. In that state, with one unpaired electron and 83% of the atoms' spin on one Se and two O, it has 6 O at 2.64 to 2.92 Å, 2 Se at 2.89 to 3.08 Å and 1 Rb at 3.17 Å, and one O atom has moved 1.1 Å away from it.", "At a charge of −1 at least one starting structure didn't settle, or rearranged the whole cell, and is left out. At a charge of −1 the defect has more electrons than its kind usually holds. The extra electrons may be trapped on the host's atoms beside it, and no run shows whether they would be lower if trapped far away.", "A charge more negative than 0 would be unusual for this defect, and isn't counted. Whether a charge more negative than +1 is stable isn't known, since that turns on an energy that this method can't give.", "These numbers aren't settled, and are only for information. With the Fermi level at the valence-band top, the formation energy came out at 4.63 eV at a charge of 0 and 8.77 eV at −1. Counted from the valence-band top, the runs put the level (+1/−1) at 4.39 eV.", "O₂ is taken as no richer than at 1000 K and 1 bar, and all else is at 0 K. With the Fermi level less than 0.02 eV above the valence-band top its energy is below zero, so it would form until it had pushed the Fermi level back."]}, "run_times": {"this_property": ["Our DFT code, r²SCAN single point (11 atoms, 4×4×4 k-mesh): 9 s on 4 vCPUs (Intel Xeon).", "Our DFT code, HSE06 single point with band energies (11 atoms, 36 k-points, bands at 3 k-points): 24 s on 16 vCPUs (Intel Xeon).", "Our DFT code, r²SCAN single point with band energies (11 atoms, 108 k-points, bands at 4 k-points): 11 s on 4 vCPUs (Intel Xeon).", "Our DFT code, r²SCAN DFPT Γ-point phonons, permittivity and Born charges with their ground state (11 atoms, 4×4×4 k-mesh, further k-points of its own for the field's response): 36 s on 16 vCPUs (Intel Xeon).", "pydefect, finite-size charge corrections, 8 runs: 2 to 3 s each on 4 vCPUs (AMD EPYC), summing to 18 s.", "Our DFT code, r²SCAN single point, 4 runs (1 k-point): from 23 s (66 atoms) to 2.0 min (67 atoms, spin-polarised) on 4 vCPUs (Intel Xeon), summing to 4.2 min.", "Its runs, timed or not, include those on the perfect crystal, and any on an element, but not those behind its hull of competing phases."]}}